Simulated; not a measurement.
{"formula": "Ba2LaZn2TaO8", "space_group": "P4/mmm", "property": "orbital make-up of the electronic states", "method": {"name": "r²SCAN, with Löwdin's projections of the states", "program": "our DFT code", "known_error": "In our tests on 61 crystals, our DFT code and VASP agreed within 0.05 eV on a centre and 1 point on a share nine times in ten, but another choice of orbitals often changes a share by 10 to 60% of itself, and typically moves a centre by 0.1 eV, or by 0.3 for an early metal's d and 0.7 for a metal's p."}, "notes": ["Our DFT code projects the states on free atoms' orbitals, made orthogonal by Löwdin's method, and our own script averages over energy, so counts and shares are approximate.", "A shell's centre is the mean energy of the middle 80% of its filled states, over all its element's atoms, and its marks are the means around their 10% and 90% points. Its count includes its share of the bonds, so a formally empty shell has one too.", "What a shell has below the lowest energy that is counted, as in the 2s bands of N, O and F, is left out, so its count can be short.", "In our tests against measurement (in arXiv:1505.05245 and arXiv:2007.11150), r²SCAN put the d states of Zn and Cd 1.6 to 3.2 eV too high.", "Energies are from the valence-band top, and states are counted down to −12 eV, or −17 for Ba 5p and Zn 3d. A shell may have gaps between its marks, so its centre is a mean and needn't be a level. Weight in a distant band can pull a mark far out, and the centre too.", "The shares of the highest filled and the lowest empty state are means over any states that are degenerate with them. Those within 0.3 eV can differ, since a flatter band nearby can outweigh that state.", "The rest of the states lies in shells that aren't named, such as most elements' outer s, or in no orbital, as between the atoms. Most metals' empty p shells aren't projected on, so their neighbours' counts and shares take in part of that weight.", "The empty d shell of Ba is projected on for the shares, and not for the counts.", "The d shells of Ba and La are wide enough to take in part of the neighbours' states, so their weight in the filled states can be too high.", "The f shell of La is empty in the free atom, so its count is mixed in from other states, and its weight in the filled states depends much on the projection.", "These states are calculated without spin–orbit coupling, which would split Ba 5p and Ta 5d.", "The remaining notes are on the crystal's structure and ground state.", "The gap of an oxide of Zn, Cd, In or tetravalent Sn in r²SCAN is often half the real one."], "values": {"filled_shells": {"Ba 5p": {"electrons_per_atom": 5.9, "centre_eV": -12.5, "lower_mark_eV": -12.7, "upper_mark_eV": -11.5}, "La 5d": {"electrons_per_atom": 1.2, "centre_eV": -3.55, "lower_mark_eV": -6.1, "upper_mark_eV": -2.2}, "La 4f": {"electrons_per_atom": 0.2, "centre_eV": -2.4, "lower_mark_eV": -4.7, "upper_mark_eV": -1.6}, "Zn 3d": {"electrons_per_atom": 9.9, "centre_eV": -5.94, "lower_mark_eV": -6.7, "upper_mark_eV": -3.8}, "Ta 5d": {"electrons_per_atom": 2.3, "centre_eV": -5.84, "lower_mark_eV": -7.4, "upper_mark_eV": -4.3}, "O 2p": {"electrons_per_atom": 5.1, "centre_eV": -3.66, "lower_mark_eV": -6.4, "upper_mark_eV": -1.8}}, "shares_within_0.3_eV_of_the_valence_band_top_percent": {"O 2p": 78, "Zn 3d": 20, "the rest": 1}, "shares_within_0.3_eV_of_the_conduction_band_bottom_percent": {"Ta 5d": 94, "O 2p": 3, "Ba 5d": 2, "the rest": 1}, "shares_of_the_highest_filled_state_percent": {"O 2p": 79, "Zn 3d": 20, "the rest": 1}, "shares_of_the_lowest_empty_state_percent": {"Ta 5d": 98, "Ba 5d": 2}}, "structure": {"cell": {"a": 4.037, "c": 11.829}, "sites": [["Ba", "2g", 0, 0, 0.3032], ["La", "1a", 0, 0, 0], ["Zn", "2h", 0.5, 0.5, 0.1579], ["Ta", "1d", 0.5, 0.5, 0.5], ["O", "2e", 0, 0.5, 0.5], ["O", "2h", 0.5, 0.5, 0.3351], ["O", "4i", 0, 0.5, 0.1316]], "relaxed_in": "r²SCAN", "starting_structure": "a calculated one from the Open Quantum Materials Database"}, "ground_state": {"method": "r²SCAN", "program": "our DFT code", "energy_above_hull_meV_per_atom": 30, "magnetic_order": "none"}, "notes_on_the_results": {"notes": ["The highest energy at which Ba 5p holds most of the states is −12.24 eV, and the next band begins 4.30 eV above that."]}, "run_times": {"this_property": ["Our DFT code, r²SCAN single point with density of states, 2 runs (14 atoms, 147 k-points, 980-point k-mesh for the density of states): 16 s each on 16 vCPUs (AMD EPYC).", "Of these, the runs added for the analysis of the shells (methods run: r²SCAN) used 4.3 vCPU-minutes.", "Of these, the runs added for the analysis of the band edges (methods run: r²SCAN) used 4.3 vCPU-minutes.", "A calculation may also rest on runs that weren't added for it."]}}